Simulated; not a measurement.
{"formula": "Ti3TaO8", "space_group": "P2", "property": "infrared spectrum", "method": {"name": "r²SCAN+U (U = 1.4 eV on Ti), from the harmonic vibrations at Γ and the Born charges, with those charges from Berry phases, and with the electronic permittivity in HSE06", "program": "dft", "known_error": "In our tests of r²SCAN on 200 measured infrared and Raman lines of 41 crystals, half of the frequencies were within 1.6% and nine in ten within 7%, soft ones worst, but no intensity was compared with a measurement; none of those tests was on a magnet."}, "notes": ["In our tests HSE06's electronic permittivity was 5% below the measured one in MnO, and 7 to 25% below PBEsol+U's in four oxides.", "By symmetry, the optical modes are 15A + 18B, seen in both Raman and infrared spectra.", "Only a few kinds of bond are examined in naming a mode's motion, so it may also stretch others.", "The lines are at their harmonic, transverse frequencies, and a negative one is imaginary. Stability away from Γ wasn't calculated. Intensities are areas, averaged over directions and for a mole of the formula as it's written. A relative one has the largest as 100. Brackets give the direction of the field that is absorbed. Only the main shares of the kinetic energy are given.", "The values leave out spin–orbit coupling.", "The remaining notes are on the crystal's structure and ground state.", "r²SCAN+U can choose the wrong magnetic order, or give one to a crystal that really has none.", "A U can give moments to a compound with one d electron that really has none, as it does the metal SrVO₃, and VO₂, whose ions really pair."], "caution": "Some of these results are doubtful; see the notes after them.", "structure": {"cell": {"a": 4.623, "b": 5.563, "c": 5.018, "beta": 89.86}, "sites": [["Ti", "1a", 0, 0, 0], ["Ti", "1b", 0, 0.6707, 0.5], ["Ti", "1c", 0.5, 0.5157, 0], ["Ta", "1d", 0.5, 0.1718, 0.5], ["O", "2e", 0.228, 0.9576, 0.653], ["O", "2e", 0.2316, 0.7202, 0.1723], ["O", "2e", 0.2813, 0.2303, 0.172], ["O", "2e", 0.2695, 0.4651, 0.6709]], "relaxed_in": "r²SCAN+U (U = 1.4 eV on Ti)", "starting_structure": "a guess, made by putting other elements into another crystal's structure, and relaxing or resizing it with learned potentials"}, "values": {"infrared_active_lines": 33, "strongest_line_cm-1": null, "as_calculated_for_the_unstable_structure": {"strongest_line_cm-1": 269, "its_intensity_km_per_mol": 2053, "total_intensity_km_per_mol": 22901, "highest_polar_longitudinal_frequency_cm-1": 836, "lines": [{"frequency_cm-1": -405, "symmetry": "B (⊥ b)", "relative_intensity": 86, "raman_active": true, "kinetic_energy": "O 73%, Ti 26%", "motion": "stretches Ti–O"}, {"frequency_cm-1": 126, "symmetry": "B (⊥ b)", "relative_intensity": 23, "raman_active": true, "kinetic_energy": "Ti 57%, Ta 31%"}, {"frequency_cm-1": 150, "symmetry": "A (∥ b)", "relative_intensity": 4, "raman_active": true, "kinetic_energy": "Ti 54%, Ta 33%"}, {"frequency_cm-1": 162, "symmetry": "B (⊥ b)", "relative_intensity": 56, "raman_active": true, "kinetic_energy": "Ti 46%, Ta 29%, O 25%"}, {"frequency_cm-1": 208, "symmetry": "B (⊥ b)", "relative_intensity": 78, "raman_active": true, "kinetic_energy": "O 76%, Ti 19%"}, {"frequency_cm-1": 217, "symmetry": "B (⊥ b)", "relative_intensity": 85, "raman_active": true, "kinetic_energy": "O 70%, Ti 25%"}, {"frequency_cm-1": 227, "symmetry": "B (⊥ b)", "relative_intensity": 5, "raman_active": true, "kinetic_energy": "Ti 45%, O 32%, Ta 24%"}, {"frequency_cm-1": 243, "symmetry": "B (⊥ b)", "relative_intensity": 58, "raman_active": true, "kinetic_energy": "O 66%, Ti 32%"}, {"frequency_cm-1": 269, "symmetry": "A (∥ b)", "relative_intensity": 100, "raman_active": true, "kinetic_energy": "O 57%, Ti 32%"}, {"frequency_cm-1": 275, "symmetry": "B (⊥ b)", "relative_intensity": 55, "raman_active": true, "kinetic_energy": "O 58%, Ti 41%"}, {"frequency_cm-1": 285, "symmetry": "A (∥ b)", "relative_intensity": 12, "raman_active": true, "kinetic_energy": "O 46%, Ti 45%"}, {"frequency_cm-1": 316, "symmetry": "B (⊥ b)", "relative_intensity": 93, "raman_active": true, "kinetic_energy": "Ti 58%, O 41%"}, {"frequency_cm-1": 319, "symmetry": "A (∥ b)", "relative_intensity": 27, "raman_active": true, "kinetic_energy": "O 67%, Ti 33%"}, {"frequency_cm-1": 330, "symmetry": "B (⊥ b)", "relative_intensity": 6, "raman_active": true, "kinetic_energy": "O 90%"}, {"frequency_cm-1": 343, "symmetry": "A (∥ b)", "relative_intensity": 38, "raman_active": true, "kinetic_energy": "Ti 67%, O 32%"}, {"frequency_cm-1": 360, "symmetry": "A (∥ b)", "relative_intensity": 3, "raman_active": true, "kinetic_energy": "O 86%"}, {"frequency_cm-1": 378, "symmetry": "B (⊥ b)", "relative_intensity": 79, "raman_active": true, "kinetic_energy": "O 69%, Ti 30%", "motion": "stretches Ti–O"}, {"frequency_cm-1": 402, "symmetry": "B (⊥ b)", "relative_intensity": 29, "raman_active": true, "kinetic_energy": "O 52%, Ti 44%", "motion": "stretches Ti–O"}, {"frequency_cm-1": 406, "symmetry": "A (∥ b)", "relative_intensity": 15, "raman_active": true, "kinetic_energy": "O 98%", "motion": "stretches Ti–O"}, {"frequency_cm-1": 426, "symmetry": "B (⊥ b)", "relative_intensity": 28, "raman_active": true, "kinetic_energy": "O 52%, Ti 45%", "motion": "stretches Ti–O"}, {"frequency_cm-1": 429, "symmetry": "A (∥ b)", "relative_intensity": 33, "raman_active": true, "kinetic_energy": "O 95%"}, {"frequency_cm-1": 440, "symmetry": "A (∥ b)", "relative_intensity": 19, "raman_active": true, "kinetic_energy": "O 96%"}, {"frequency_cm-1": 449, "symmetry": "B (⊥ b)", "relative_intensity": 14, "raman_active": true, "kinetic_energy": "O 94%"}, {"frequency_cm-1": 475, "symmetry": "B (⊥ b)", "relative_intensity": 18, "raman_active": true, "kinetic_energy": "O 93%", "motion": "stretches Ti–O"}, {"frequency_cm-1": 486, "symmetry": "B (⊥ b)", "relative_intensity": 73, "raman_active": true, "kinetic_energy": "O 55%, Ti 38%"}, {"frequency_cm-1": 489, "symmetry": "A (∥ b)", "relative_intensity": 14, "raman_active": true, "kinetic_energy": "O 92%", "motion": "stretches Ti–O"}, {"frequency_cm-1": 505, "symmetry": "A (∥ b)", "relative_intensity": 4, "raman_active": true, "kinetic_energy": "O 94%", "motion": "stretches Ti–O"}, {"frequency_cm-1": 572, "symmetry": "B (⊥ b)", "relative_intensity": 0, "raman_active": true, "kinetic_energy": "O 94%", "motion": "stretches Ti–O"}, {"frequency_cm-1": 577, "symmetry": "A (∥ b)", "relative_intensity": 2, "raman_active": true, "kinetic_energy": "O 98%", "motion": "stretches Ti–O"}, {"frequency_cm-1": 623, "symmetry": "A (∥ b)", "relative_intensity": 13, "raman_active": true, "kinetic_energy": "O 99%", "motion": "stretches Ta–O and Ti–O"}, {"frequency_cm-1": 640, "symmetry": "B (⊥ b)", "relative_intensity": 32, "raman_active": true, "kinetic_energy": "O 91%", "motion": "stretches Ta–O and Ti–O"}, {"frequency_cm-1": 710, "symmetry": "A (∥ b)", "relative_intensity": 13, "raman_active": true, "kinetic_energy": "O 99%", "motion": "stretches Ti–O"}, {"frequency_cm-1": 827, "symmetry": "A (∥ b)", "relative_intensity": 0, "raman_active": true, "kinetic_energy": "O 98%", "motion": "stretches Ta–O and Ti–O"}]}}, "ground_state": {"method": "r²SCAN+U", "program": "dft", "energy_above_hull_meV_per_atom": 13, "magnetic_order": "ferromagnetic", "kind_of_order_is_decided_in_this_method": false}, "notes_on_the_results": {"notes": ["The second strongest line, at 316 cm⁻¹, is 93% as strong as the strongest, so a small error could make them change places. No line or strength counts as a value, since the structure is unstable.", "The Born charges, as means over directions and each element's atoms, are 5.54 for Ti, 6.97 for Ta and −2.95 for O. A line's dipole needn't follow from the mean Born charges, since their principal values run from 3.20 to 7.27 for Ti and from −5.02 to −1.15 for O.", "An imaginary frequency means that in r²SCAN+U the crystal would distort along that vibration. Moving the atoms along the vibration at 405i cm⁻¹ would lower the space group to P1.", "The remaining notes are on the crystal's structure and ground state.", "The magnetic order is undecided, since the lowest states are too close to rank with confidence.", "The gap depends on the order: in r²SCAN+U and on the same k-points, another state, with opposed spins and no net moment, has a gap that is 0.08 eV wider."]}, "run_times": {"this_property": ["r²SCAN+U finite-difference Γ-point phonons with their ground state (12 atoms, 300 k-points, spin-polarised): 27 min on 16 vCPUs (AMD EPYC).", "r²SCAN+U single point with Berry-phase polarisation, 37 runs (12 atoms, 448 k-points, spin-polarised): 51 s to 2.7 min each on 16 vCPUs (AMD EPYC), summing to 71 min.", "HSE06 single point (12 atoms, 72 k-points, spin-polarised): 3.4 min on 16 vCPUs (AMD EPYC).", "HSE06 DFPT permittivity and Born charges with their ground state (12 atoms, 72 k-points, 288-point k-mesh for the field's response in a reduced basis, 8×8×8 k-mesh for the sum of the electric susceptibility, 3×3×3 k-mesh for the exact exchange in that response, spin-polarised): 80 min on 32 vCPUs (AMD EPYC).", "Together these used 70 vCPU-hours."]}}